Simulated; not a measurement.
{"formula": "MgIrO4", "space_group": "Pnc2", "property": "lattice thermal conductivity", "of": {"temperature_K": 300}, "method": {"name": "the phonons' Boltzmann equation with three-phonon, four-phonon and isotope scattering but none by electrons or spins, and wave-like tunnelling between branches, on forces from r²SCAN", "program": "The DFT code, phono3py 4.13 and FourPhonon 1.3, with our own scripts for the force constants", "known_error": "In our test on six metals, against the lattice's part in published calculations that have the electrons' scattering, three came within 15% and three were about 2 to 4 times too high, and four carbides and nitrides that we checked for their high values were 4 to 9 times too high."}, "notes": ["The crystal is taken as perfectly ordered, and any mixing of its elements on one kind of site, as in a solid solution, would usually lower the conductivity, and greatly if their masses differ widely.", "The conductivity is a mean over directions, for the perfect lattice as it is at 0 K, whether or not that survives to this temperature.", "The force constants were fitted to the forces in 58 randomly displaced supercells, without the long-range forces of Born charges, which need a gap.", "In r²SCAN the crystal has no gap, or one of under 0.1 eV. Heat that electrons carry, which is most of a good metal's, is left out, and so is their scattering of phonons. In our test, InAs, InSb and black phosphorus, whose calculated gaps are under 0.1 eV, came within 13% of their measured conductivities. Cu, TiC and θ-TaN came within 15% of the lattice's part in published calculations that have that scattering, but W was 4 times as high. Al was about 2 to 3.5 times as high as published even without it. TiN, HfN, TaC and NbC, which were checked for their high values, were 4 to 9 times as high as published lattice parts.", "The strongest bonds set the cubic forces' share, which says little of a loosely held atom.", "The carriers' medians are weighted by the heat that each mode carries, and that of the free path needn't be the product of the other two. These medians follow whichever modes still carry the heat, so more scattering can raise them.", "The carriers' speed along a direction is only its part that way, and the figures that name no direction are of the mean.", "Branches are counted from the lowest at each wavevector.", "The phonons' mesh has 891 wavevectors, and a listed mode's share of the heat is that of all its equivalent wavevectors together. The modes nearest Γ also stand for the longer waves that the mesh misses, so their shares, and those of the lowest frequencies, depend on the mesh.", "Tunnelling between branches is in the conductivity, and is left out of the shares of the heat and of the medians.", "The grains' walls are taken to scatter every phonon. The values by axis within one grain have the bulk crystal's tunnelling.", "An element's sites are numbered in the order in which the structure lists them.", "The heat capacity and the diffusivity too are the vibrations' alone.", "The supercells' electrons are smeared by 0.2 eV, which weakens any anomaly that comes from the Fermi surface.", "Wavevectors q are in the reciprocal axes of the conventional cell.", "The values leave out spin–orbit coupling.", "The remaining notes are on the crystal's structure and ground state.", "Without a U, r²SCAN can turn an insulating oxide or halide with moments into a metal.", "The magnetic orders were compared without spin–orbit coupling, which is strong on Ir, and can change which is lowest.", "r²SCAN can give a metal moments that are too large, or that the real one lacks, and can choose the wrong order."], "caution": "Some of these results are doubtful; see the notes after them.", "values": {"conductivity_W_per_m_K": 22, "conductivity_by_axis_W_per_m_K": {"a": 14, "b": 21, "c": 31}, "isotopically_pure_conductivity_W_per_m_K": 22, "conductivity_in_100_nm_grains_W_per_m_K": 12, "conductivity_by_axis_within_one_100_nm_grain_W_per_m_K": {"a": 6.3, "b": 12, "c": 17}, "frequency_below_which_heat_is_carried_in_100_nm_grains_cm-1": {"50%": 106, "90%": 230}, "percent_of_heat_by_the_lowest_three_branches_in_100_nm_grains": 64, "lattice_thermal_diffusivity_mm2_per_s": 7.7, "isochoric_heat_capacity_MJ_per_m3_K": 2.84, "heat_carriers": {"median_free_path_nm": 76, "median_speed_km_per_s": 3.2, "median_lifetime_ps": 21, "percent_of_heat_capacity_that_carries_half_the_heat": 1.4}, "heat_carriers_along_the_best_direction": {"median_speed_km_per_s": 2.7, "median_lifetime_ps": 18, "percent_of_heat_capacity_that_carries_half_the_heat": 0.94}, "heat_carriers_along_the_worst_direction": {"median_speed_km_per_s": 2.4, "median_lifetime_ps": 31, "percent_of_heat_capacity_that_carries_half_the_heat": 0.32}, "frequency_below_which_heat_is_carried_cm-1": {"50%": 82, "90%": 179}, "percent_of_heat_by_frequency_cm-1": {"0 to 50": 27, "50 to 75": 20, "75 to 100": 17, "100 to 125": 11, "125 to 150": 7, "150 to 175": 7, "175 to 200": 3, "200 to 225": 2, "225 to 250": 2, "over 250": 4}, "percent_of_heat_by_branch": {"1": 33, "2": 21, "3": 24, "4": 5, "5": 7, "6": 2, "7 to 36": 8}, "modes_that_carry_the_most_heat": [{"branch": 3, "at": "q = (0, 0, 1/9)", "equivalent_wavevectors": 2, "frequency_cm-1": 44, "speed_km_per_s": 6.5, "lifetime_ps": 130, "percent_of_heat": 3.3}, {"branch": 1, "at": "q = (0, 1/11, 1/9)", "equivalent_wavevectors": 4, "frequency_cm-1": 27, "speed_km_per_s": 2.9, "lifetime_ps": 260, "percent_of_heat": 2.3}, {"branch": 1, "at": "q = (1/9, 1/11, 1/9)", "equivalent_wavevectors": 8, "frequency_cm-1": 35, "speed_km_per_s": 3.3, "lifetime_ps": 99, "percent_of_heat": 2.0}, {"branch": 3, "at": "q = (0, 1/11, 0)", "equivalent_wavevectors": 2, "frequency_cm-1": 36, "speed_km_per_s": 5.2, "lifetime_ps": 120, "percent_of_heat": 2.0}, {"branch": 1, "at": "q = (1/9, 1/11, 0)", "equivalent_wavevectors": 4, "frequency_cm-1": 31, "speed_km_per_s": 3.0, "lifetime_ps": 190, "percent_of_heat": 1.9}, {"branch": 3, "at": "q = (1/9, 0, 1/9)", "equivalent_wavevectors": 4, "frequency_cm-1": 58, "speed_km_per_s": 5.6, "lifetime_ps": 46, "percent_of_heat": 1.5}, {"branch": 1, "at": "q = (1/9, 0, 1/9)", "equivalent_wavevectors": 4, "frequency_cm-1": 37, "speed_km_per_s": 3.7, "lifetime_ps": 100, "percent_of_heat": 1.5}, {"branch": 3, "at": "q = (0, 1/11, 1/9)", "equivalent_wavevectors": 4, "frequency_cm-1": 65, "speed_km_per_s": 6.5, "lifetime_ps": 33, "percent_of_heat": 1.4}], "heat_capacity_weighted_anharmonic_linewidth_percent_of_frequency": 0.87, "cubic_forces_at_classical_thermal_displacements_percent_of_harmonic": 14, "four_phonon_percent_of_heat_carrying_phonons_scattering": 3, "tunnelling_percent_of_conductivity": 1}, "structure": {"cell": {"a": 5.171, "b": 4.481, "c": 5.521}, "sites": [["Mg", "2a", 0, 0, 0], ["Ir", "2b", 0.5, 0, 0.2959], ["O", "4c", 0.1894, 0.2141, 0.2828], ["O", "4c", 0.3434, 0.745, 0.542]], "relaxed_in": "r²SCAN", "starting_structure": "a calculated one from the Alexandria database"}, "ground_state": {"method": "r²SCAN", "program": "dft", "energy_above_hull_meV_per_atom": 53, "magnetic_order": "antiferromagnetic"}, "notes_on_the_results": {"notes": ["The forces are those of the antiferromagnetic state that was calculated, at 0 K. Its spins then have less symmetry than the crystal, so the fit averages the force constants over their domains, and misses the harmonic forces by 2.6%. Heat that the spins carry is left out, and so is their scattering of phonons. That scattering would lower the lattice's part, above all where the spins are disordered.", "The conductivity would be 3% higher without four-phonon scattering, and 1% lower in the relaxation-time approximation.", "Our own correction for the longest sound waves, which phono3py's mesh samples poorly, gives 11% of the conductivity.", "By the fitted force constants, the lowest optical mode at Γ is 172 cm⁻¹, moving the atoms mostly along a, with 85% of its kinetic energy on Ir and 10% on O; and the lowest mode of the waves that double the cell, at q = (1/2, 0, 0), is 71 cm⁻¹, moving the atoms mostly along c, with 84% of its kinetic energy on Ir and 16% on O (11% on O2).", "A separate calculation of its harmonic spectrum, by frozen waves, found no imaginary mode at its own wavevectors.", "The remaining notes are on the crystal's structure and ground state.", "A non-collinear magnetic order, of which none was calculated, is likely to be lower.", "In its magnetic order, a distortion shifts atoms by up to 0.01 Å, which is averaged out in the structure that is given.", "Spin–orbit coupling takes the ground state's density of states at the Fermi level from 0.10 to 0.15 per eV per atom."]}, "run_times": {"this_property": ["Drawing of randomly displaced supercells: 3 s on 4 vCPUs (AMD EPYC).", "r²SCAN single point, 62 runs (spin-polarised): from 64 s (72 atoms, 24 k-points) to 5.6 min (120 atoms, 36 k-points) on 16 vCPUs, summing to 2.4 h.", "phono3py and FourPhonon, phonon Boltzmann transport with three-phonon scattering and randomly sampled four-phonon processes, after a fit of force constants to given forces (12 atoms, 891 three-phonon q-points): 6.2 min on 16 vCPUs (AMD EPYC).", "Together these used 40 vCPU-hours."]}}